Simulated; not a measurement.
{"formula": "Y5Mg4Hf", "space_group": "P4/mmm", "property": "a calculation that gave no result", "of": {"calculation": "magnetocrystalline anisotropy", "settings": {"functional": "r2SCAN", "self-consistent": false}}, "method": {"name": "magnetocrystalline anisotropy, for the crystal as relaxed in r²SCAN", "program": "dft"}, "caution": "The crystal's structure or ground state is in some doubt; see the notes after the results.", "structure": {"cell": {"a": 3.609, "c": 21.162}, "sites": [["Y", "1a", 0, 0, 0], ["Y", "2g", 0, 0, 0.1938], ["Y", "2g", 0, 0, 0.3987], ["Mg", "2h", 0.5, 0.5, 0.0971], ["Mg", "2h", 0.5, 0.5, 0.2939], ["Hf", "1d", 0.5, 0.5, 0.5]], "relaxed_in": "r²SCAN", "starting_structure": "a calculated one from the Alexandria database"}, "ground_state": {"method": "r²SCAN", "program": "dft", "energy_above_hull_meV_per_atom": 62, "magnetic_order": "ferromagnetic", "kind_of_order_is_decided_in_this_method": false}, "notes_on_the_results": {"notes": ["The anisotropy is not settled, since the spins' response to spin–orbit coupling could not be solved.", "The remaining notes are on the crystal's structure and ground state.", "The magnetic order is undecided, since the lowest states are too close to rank with confidence. DFT often gives a metal weak moments that the real one lacks, so this one's may not be real."]}, "run_times": {"this_calculation": ["r²SCAN single point with force-theorem magnetic anisotropy, stopped by an error (10 atoms, 162 k-points, spin-polarised): 51 s on 16 vCPUs (Intel Xeon)."]}}